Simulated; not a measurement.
{"property": "capture of carriers at a defect's level", "host": "monoclinic ZrO₂", "formula": "ZrO2", "space_group": "P2_1/c", "defect": "Be on a site of Zr", "symbol": "Be_Zr", "level": "(0/-1)", "method": "Every value is calculated by DFT, and not measured, in our plane-wave PAW DFT code. Each is under its method's name: the screened hybrid HSE06; DD-r²SCAN, which is r²SCAN with a share of 1/ε∞ = 0.206 of unscreened exact exchange; the middle-range hybrid HISS; or plain r²SCAN, whose gap is too narrow. The cell has 144 sites, on r²SCAN's lattice, with one mean-value k-point and smooth cutoffs centred on 510 eV (HSE06 and HISS) and 540 eV (DD-r²SCAN and r²SCAN). Each charge's start came from a search of many sites, shapes and spins in r²SCAN and HSE06. HSE06 relaxed those starts. To find two states that a downhill path joins, one charge's structure is then given the other charge and relaxed. Each method relaxed both states at those spins, and followed each along the line through the minima, with closed shells kept unpolarised. Lower electronic states were searched for at both minima's structures, and not at the other points. The points take a looser SCF tolerance than the default, which moved a test's energy by under 0.2 meV. Where the carrier leaves its orbital on the defect, the difference of the two curves is extended as a straight line. Levels have Kumagai and Oba's correction (Phys. Rev. B 89, 195205), and count from that method's own band edges. The ions beyond the cell are added, as a second vibration that a point charge displaces, to the relaxation energies, Huang–Rhys factors, light, barriers and cross-sections. Cross-sections follow Alkauskas, Yan and Van de Walle (Phys. Rev. B 90, 075202), on each method's anharmonic curves. All take HSE06's electron–phonon coupling with the bands within 26 meV of the edge, uncorrected for the cell's charge, and a point charge's Sommerfeld factor at HSE06's harmonic mean mass. That analysis is by our own code. There is no spin–orbit coupling, dispersion term, vibrational entropy or narrowing of the gap by vibrations.", "lab_check": {"result": "This kind missed most of the marks that were set before it was compared with measurements. Only its levels passed. The figures are HSE06's, mostly for Si, Ge and GaN, and no gate oxide or silicon nitride was checked.", "levels": "Passed in HSE06 and DD-r²SCAN, and missed in the other two. 55 of 57 were found, and missed by 0.13 eV on average (10% of the gap), and by up to 0.67. DD-r²SCAN's missed by 0.13, HISS's by 0.18 and r²SCAN's by 0.28. Differences within a host missed by 0.14 eV, which is 90% of their mean size, though those over 0.2 eV had the right sign in 93% of pairs. The only three in oxides (Ga₂O₃ and ZnO) were all about 0.4 eV too shallow (34 to 71% of their depth). HSE06's gaps of GaN and AlN are 8% too narrow, and the other hybrids' 5 to 16% too wide. Oxides' gaps may be further off.", "relaxation_energies": "Missed. 20 were too large by 0.17 eV on average (53% of the measured mean), as an offset and not a factor, and the other hybrids' were larger still. In GaN about 0.07 eV of that comes from how the measured ones are defined. Changes within a host were good to 28%, and those over 0.1 eV had the right sign in 96% of pairs. Ten phonon energies were 37% too low, largely as they leave out the ions beyond the cell.", "light": "Missed. All 16 energies were too low, by 0.45 eV on average (17%; DD-r²SCAN's missed by 12% and HISS's by 11%) and by up to 1.3 in ZnO, though changes over 0.2 eV within a host all had the right sign. Ten widths in GaN were within 11% on average, but their order was unreliable.", "cross_sections": "Missed badly. 30 of 44 got a value. The 16 that release under three times their relaxation energy were off by a median factor of 10, and by up to 10⁵. The other 14 were off by a median factor of about 6,000, and by up to 10¹⁰ or more, nearly all too low, as were all 7 at attractive centres.", "barriers": "Missed. The cross-sections' own had a value for only 11, which missed by 0.02 eV on average, or as much as their size. Of the 16 classical barriers on the curves, 8 were under 0.1 eV, and the rest were 0.12 to 2.3 eV. So a high barrier or a small cross-section here doesn't show that the real capture is slow."}, "known_error": "A random sample, of 69 levels of 25 defects, was repeated in HSE06 in a cell about twice as large, at one k-point. In gaps over 2 eV the levels moved by 0.3% of the gap on average, the relaxation energies by 1.5% of their mean and the barriers by 5% of theirs. In narrower gaps those were 1.3%, 7% and 27%, the last mostly in a few cases. Cross-sections typically moved under twofold, but at worst by over 10⁵ (in Ge). By the later, fuller set of those repeats, about one in nine distances between the minima, and one in seven Huang–Rhys factors, moved by 10% or more. Searching 26 crossings in all coordinates changed their barriers by about 20% of their mean, and lowered 5 by over 0.1 eV. In a small cell, VASP's HSE06 repeated 172 sums of the two relaxation energies to 0.3% of their mean in the wider gaps, and to 0.5% in the narrower. In one more it ended in another electronic state, and was 55% higher. A barrier that rests on an extended curve is rough. Searching 47 defects again, with three times the random moves, found a state that was over 0.1 eV lower at 5 of their 154 stable charges (3%), all in oxides.", "definitions": "Q is the mass-weighted distance along the straight line from the higher charge's minimum (x = 0) to the lower's (x = 1). A charge's relaxation energy is its energy at the other's structure above its own minimum. Its phonon energy is from the cell's curvature along Q about that minimum, and its Huang–Rhys factor counts the phonons in its relaxation. A barrier on the curves is the least classical energy at which the two states meet, with the carrier at its band's edge. Tunnelling or a crossing off the line can make a real activation energy far lower, and a repulsive centre's field adds to it. Marcus's is (released − λ)²/4λ, for the mean relaxation energy λ, where the two are within twofold. A capture is inverted if it releases more than the final charge's relaxation energy. Light's energies are vertical ones, between the level and that band's edge. They're given where they lie in the gap and both charges keep the carrier on the defect, and don't show that it glows. A width is at half height, for a Gaussian. It takes one vibration along the line for all those in the cell, and so is narrower than they would give wherever soft and stiff ones both take part. A cross-section is for direct capture by many phonons alone, into one final structure, and is the coefficient over √(3kT/m), with the density-of-states mass. It leaves out capture through excited or hydrogen-like states, other vibrations, Auger capture and light, so a real one can be far larger. The carrier is taken to be in its band, though many oxides trap holes by themselves. A host's atom between the sites, with an empty site beside it, has sometimes just swung aside by about 1 Å, with its bonds whole. A small v is a vacancy.", "notes_with_values_in_HSE06_unless_they_name_another_method": ["In this host HSE06 traps a hole with no defect, about 0.18 eV from its band's edge. So a defect binds one only by as much as its level is deeper than that.", "Some of these results are doubtful; see the notes after them."], "band_gap_eV": {"HSE06": 5.29, "DD-r²SCAN": 6.01, "HISS": 6.14, "r²SCAN": 4.15}, "level_above_valence_band_eV": {"HSE06": 1.38, "DD-r²SCAN": 1.52, "HISS": 1.86, "r²SCAN": 0.34}, "distance_between_the_minima_u½Å": {"HSE06": 3.98, "DD-r²SCAN": 4.14, "HISS": 4.27, "r²SCAN": 4.1}, "longest_move_of_an_atom_Å": {"HSE06": 0.53, "DD-r²SCAN": 0.52, "HISS": 0.5, "r²SCAN": 0.57}, "part_of_each_relaxation_energy_from_ions_beyond_the_cell_eV": 0.27, "states": [{"charge": 0, "net_spin_μB": 0, "structure_in_HSE06": "One Be lies between the sites, with 3 O at 1.52 to 1.56 Å and 1 Zr at 2.60 Å. A 7-fold site of Zr is empty, 1.14 Å from the Be. Of the host's other atoms, these have drawn together: O–O from 2.55 to 1.47 Å. Of the host's other atoms, these have drawn apart: O–Zr from 2.07 to 2.75 Å.", "relaxation_is_a_rough_one_from_an_extended_curve_in": "HSE06 and r²SCAN", "relaxation_energy_eV": {"HSE06": 2.6, "DD-r²SCAN": 2.42, "HISS": 3.21, "r²SCAN": 1.16}, "phonon_energy_meV": {"HSE06": 60, "DD-r²SCAN": 62, "HISS": 68, "r²SCAN": 55}, "Huang_Rhys_factor": {"HSE06": 42.0, "DD-r²SCAN": 38.0, "HISS": 46.0, "r²SCAN": 19.0}}, {"charge": -1, "net_spin_μB": 1, "structure_in_HSE06": "One Be lies between the sites, with 3 O at 1.52 to 1.57 Å and 1 Zr at 2.60 Å. A 7-fold site of Zr is empty, 1.12 Å from the Be.", "relaxation_is_a_rough_one_from_an_extended_curve_in": "HSE06, DD-r²SCAN, HISS and r²SCAN", "relaxation_energy_eV": {"HSE06": 4.33, "DD-r²SCAN": 4.41, "HISS": 4.74, "r²SCAN": 3.99}, "phonon_energy_meV": {"HSE06": 39, "DD-r²SCAN": 37, "HISS": 36, "r²SCAN": 34}, "Huang_Rhys_factor": {"HSE06": 110.0, "DD-r²SCAN": 120.0, "HISS": 130.0, "r²SCAN": 110.0}}], "electron_capture": {"reaction": "Be_Zr(0) + e⁻ → Be_Zr(-1)", "centre": "neutral", "energy_released_eV": {"HSE06": 3.91, "DD-r²SCAN": 4.49, "HISS": 4.28, "r²SCAN": 3.82}, "barrier_rests_on_an_extended_curve_in": "HSE06, DD-r²SCAN, HISS and r²SCAN", "barrier_on_the_curves_eV": {"HSE06": 0.01, "DD-r²SCAN": 0.0, "HISS": 0.01, "r²SCAN": 0.0}, "Marcus's_barrier_eV": {"HSE06": 0.01, "DD-r²SCAN": 0.08, "HISS": 0.01}, "no_cross_section": "No usable electron–phonon coupling was obtained."}, "hole_capture": {"reaction": "Be_Zr(-1) + h⁺ → Be_Zr(0)", "centre": "attractive", "energy_released_eV": {"HSE06": 1.38, "DD-r²SCAN": 1.52, "HISS": 1.86, "r²SCAN": 0.34}, "barrier_rests_on_an_extended_curve_in": "r²SCAN", "Marcus's_barrier_eV": {"HSE06": 0.32, "DD-r²SCAN": 0.26, "HISS": 0.28}, "no_cross_section": "No usable electron–phonon coupling was obtained."}, "agreement_between_methods": {"the_level_lies": {"in the gap's lower half": "HSE06, DD-r²SCAN, HISS and r²SCAN"}, "the_lower_barrier_on_the_curves_is": {"the electron's": "HSE06, DD-r²SCAN, HISS and r²SCAN"}, "the_electron's_capture_is": {"not inverted": "HSE06, HISS and r²SCAN", "inverted": "DD-r²SCAN"}, "the_hole's_capture_is": {"not inverted": "HSE06, DD-r²SCAN, HISS and r²SCAN"}, "range_of_λ_among_the_hybrids_as_percent_of_its_mean": 16}, "atoms_in_HSE06": {"orbital_that_takes_the_carrier": "By Löwdin's projections at x = 0.4 and one k-point, which can make like atoms differ, it has 46% on O7 (mostly p), 41% on O9 (mostly p) and 5% on Zr4 (mostly d), and 8% on the half of the atoms that is furthest from the defect.", "bonds_and_near_distances_that_change_most_Å_from_0_to_-1": ["O7–O9 1.475 → 2.193", "O9–Zr4 2.751 → 2.164", "O7–Zr3 2.411 → 2.270", "O10–Zr2 2.082 → 2.211", "Zr4–O11 2.147 → 2.242", "Zr4–O12 2.041 → 2.135"], "columns": "atom | place at x = 0, in Å from the defect's middle | move to x = 1, in Å | moments at x = 0 and 1, in μB | Bader charges likewise", "nearest_atoms": ["Be1 | 0.52 -0.20 0.13 | -0.01 0.02 0.00 | 0.00 0.00 | 1.75 1.75", "O1 | 0.73 -1.32 -0.87 | -0.01 0.02 0.00 | 0.00 0.00 | -1.48 -1.49", "O2 | 1.27 1.15 0.13 | 0.01 0.01 0.00 | 0.00 0.01 | -1.47 -1.46", "O3 | 0.35 -0.57 1.65 | -0.01 0.01 0.00 | 0.00 0.00 | -1.46 -1.47", "O4 | -2.23 -1.01 0.98 | -0.01 -0.01 0.01 | 0.00 0.00 | -1.35 -1.35", "O5 | -1.71 -1.01 -1.94 | -0.04 0.03 0.02 | 0.00 0.00 | -1.34 -1.34", "O6 | -1.77 1.93 1.17 | 0.00 -0.03 -0.01 | 0.00 0.01 | -1.33 -1.33", "O7 | -1.67 1.80 -1.74 | 0.27 -0.01 0.07 | 0.00 0.61 | -0.72 -0.95", "Zr1 | 1.98 0.65 2.10 | 0.00 0.01 0.00 | 0.00 0.00 | 2.71 2.70", "O8 | 3.10 -0.96 0.84 | 0.00 0.01 0.00 | 0.00 0.00 | -1.39 -1.39", "Zr2 | -2.25 0.39 -3.33 | -0.06 0.14 0.11 | 0.00 0.00 | 2.72 2.73", "O9 | -2.90 2.22 -2.44 | -0.53 -0.10 0.00 | 0.00 0.31 | -0.74 -1.18", "Zr3 | -0.09 3.28 -2.80 | -0.01 -0.01 0.00 | 0.00 0.01 | 2.72 2.73", "O10 | -1.17 -0.95 -4.50 | -0.03 0.03 0.03 | 0.00 0.00 | -1.38 -1.39", "Zr4 | -5.39 3.35 -2.76 | 0.16 -0.07 0.01 | 0.00 0.02 | 2.70 2.72", "O11 | -6.40 4.32 -4.39 | 0.04 -0.02 -0.01 | 0.00 0.00 | -1.38 -1.39", "O12 | -6.84 4.42 -1.80 | 0.05 -0.03 0.01 | 0.00 0.01 | -1.36 -1.39"]}, "curves_in_HSE06": {"columns": "x | Q in u½Å | the cell's energy in eV above its own minimum, of Be_Zr(0) | of Be_Zr(-1). Brackets mark a point that the curve leaves out, as one charge's electrons are changing their state there or before it, and a dash one that wasn't obtained.", "points": ["-0.50 | -2.00 | 2.638 | –", "-0.39 | -1.55 | 1.436 | –", "-0.27 | -1.08 | 0.630 | –", "-0.16 | -0.65 | 0.210 | (4.216)", "0.00 | 0.00 | 0.000 | (3.919)", "0.20 | 0.80 | 0.227 | 2.430", "0.40 | 1.59 | 0.757 | 1.229", "0.60 | 2.39 | 1.380 | 0.494", "0.80 | 3.18 | 1.863 | 0.115", "1.00 | 3.98 | (2.062) | 0.000", "1.22 | 4.85 | (2.125) | 0.129", "1.47 | 5.85 | (2.329) | 0.615", "1.70 | 6.75 | – | 1.447", "1.90 | 7.58 | – | 2.638"]}, "host_crystal": {"primitive_cell_Å": ["5.1534 0.0000 -0.0098", "0.0000 5.2249 0.0000", "-0.8617 0.0000 5.2606"], "supercell_matrix": [[-1, -2, -1], [1, -2, 1], [-2, 1, 1]], "nearest_image_Å": 12.5, "means_over_directions_in_r²SCAN": {"optical_permittivity": 4.86, "static_permittivity": 20.1, "mean_longitudinal_optical_phonon_meV": 87}, "masses_of_one_band_and_valley_in_HSE06": {"electron": {"density_of_states": 3.1, "harmonic_mean": 1.4}, "hole": {"density_of_states": 3.3, "harmonic_mean": 2.6}}}, "notes_on_the_results": {"notes_with_values_in_HSE06_unless_they_name_another_method": ["This Be_Zr(0) lies 0.34 eV above the lowest that was found at that charge, and so is metastable. The level between the two charges' lowest states is at 1.71 eV from the valence band's edge.", "In Be_Zr(0), Be has left its site.", "The search for starts, in HSE06 or r²SCAN, met a state well under its own lowest Be_Zr(0), at this charge or another, in which the host had rearranged further or another defect had formed. That state wasn't taken as a start.", "At the other charge's structure Be_Zr(0) has a lower electronic state than the one whose values are given: by 1.01 eV in DD-r²SCAN (net spin 2 μB) and 1.22 eV in HISS (net spin 2 μB).", "In Be_Zr(-1), Be has left its site.", "Be_Zr(-1) is never the lowest charge (a negative U), by at least 0.37 eV: 0 and -2 are equal at 1.34 eV from the valence band's edge."]}, "run_times": ["HSE06 relaxation and search for lower electronic states in our DFT code, 4 runs (144 atoms): 29 to 74 s each on one H100.", "HSE06 in our DFT code: both charges' relaxations, the points of both curves, and the searches for lower electronic states (144 atoms): 186 s on one H100.", "HSE06 relaxation of the perfect supercell, and band edges in the primitive cell, in our DFT code (144 atoms): 16 s on one H200.", "DD-r²SCAN in our DFT code: both charges' relaxations, the points of both curves, and the searches for lower electronic states (144 atoms): 264 s on one H100.", "DD-r²SCAN relaxation of the perfect supercell, and band edges in the primitive cell, in our DFT code (144 atoms): 24 s on one H200.", "HISS in our DFT code: both charges' relaxations, the points of both curves, and the searches for lower electronic states (144 atoms): 349 s on one H100.", "HISS relaxation of the perfect supercell, and band edges in the primitive cell, in our DFT code (144 atoms): 33 s on one H200.", "r²SCAN in our DFT code: both charges' relaxations, the points of both curves, and the searches for lower electronic states (144 atoms): 981 s on 32 vCPUs (AMD EPYC 9755).", "r²SCAN relaxation of the perfect supercell, and band edges in the primitive cell, in our DFT code (144 atoms): 12 s on 32 vCPUs (AMD EPYC)."]}